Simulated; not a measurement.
{"formula": "AgZn2AlTe4", "space_group": "I-42m", "property": "self-trapping of a carrier as a small polaron", "of": {"carrier": "electron"}, "method": {"name": "r²SCAN+rVV10 supercell at one k-point, searched from several distortions in PBEsol, with the carrier's self-interaction avoided by taking its energy from an orbital of the distorted, neutral cell and its forces from a run with a twentieth of it", "program": "VASP 6.6.1, with our DFT code for the permittivities", "known_error": "In 34 cases in oxides and halides, of which only three were free holes, it agreed with measurement on whether a carrier traps itself."}, "notes": ["A starting distortion around a single atom was calculated for Zn, and for no other element.", "The values leave out spin–orbit coupling.", "The remaining notes are on the crystal's structure and ground state.", "r²SCAN+rVV10 puts Cu's and Ag's filled d levels too high, so such a compound's gap is typically 0.6 to 1.1 eV too narrow, and can close.", "With spin–orbit coupling a gap in r²SCAN+rVV10 is usually too narrow, so it needn't be nearer the real one than the gap without."], "values": {"trapping_energy_eV": 0.0}, "structure": {"cell": {"a": 6.202, "c": 12.129}, "sites": [["Ag", "2a", 0, 0, 0], ["Zn", "4d", 0, 0.5, 0.25], ["Al", "2b", 0, 0, 0.5], ["Te", "8i", 0.2406, 0.2406, 0.3719]], "relaxed_in": "r²SCAN+rVV10", "starting_structure": "a calculated one, made by putting other elements into a structure from the Materials Project or the Crystallography Open Database and relaxing it with the learned potential PET-OMat"}, "ground_state": {"method": "r²SCAN+rVV10", "program": "our DFT code", "energy_above_hull_meV_per_atom": 5, "magnetic_order": "none"}, "notes_on_the_results": {"notes": ["The supercell has 48 atoms, and its images lie 11.5 Å apart. In that cell, at one mean-value k-point, away from Γ, VASP relaxed one starting distortion with PBEsol, in which it never bound the electron, and then that one with r²SCAN+rVV10. In r²SCAN+rVV10, at that k-point, the undistorted cell's lowest empty orbital is 46% on Te and 46% on Zn, counting only what lies within spheres about the atoms, which would miss much of it if it is s-like.", "No self-trapped electron was found. From the likeliest starting structure it spread too far to count as localised in both functionals, even when the forces that it exerts on the atoms were artificially increased. So the trapping energy is given as 0. A large polaron, wider than the cell, isn't ruled out."]}, "run_times": {"this_property": ["Our DFT code, r²SCAN single point, 2 runs (8 atoms): 8 s (36 k-points) and 14 s (200 k-points) on 4 vCPUs (Intel Xeon 6975P-C).", "Our DFT code, r²SCAN single point with band energies, 2 runs (8 atoms, 36 k-points): 8 s (bands at 13 k-points) and 22 s (bands at 49 k-points) on 4 vCPUs.", "Our DFT code, r²SCAN DFPT Γ-point phonons, permittivity and Born charges with their ground state (8 atoms, 75 k-points, 7×7×7 k-mesh for the density and further k-points of its own for the field's response): 3.4 min on 4 vCPUs (Intel Xeon 6975P-C).", "pydefect, finite-size charge corrections: 2 s on 4 vCPUs (Intel Xeon)."]}}